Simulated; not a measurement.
{"formula": "La2In2Si", "space_group": "Cmcm", "property": "electric field gradients and quadrupole couplings", "method": {"name": "r²SCAN", "program": "dft", "known_error": "In our tests on 74 crystals, none a known magnet or with a U, 83 quadrupole couplings lay typically 10% from the measured ones, but small ones can be far off, and in four salts with nearly degenerate d orbitals Fe's Mössbauer splittings were mostly 1.6 to 3 times too large."}, "notes": ["The gradients are for atoms at rest. Vzz is the tensor's principal value of largest size. A coupling is the size of eQVzz/h, for the isotope's tabulated quadrupole moment Q (Stone, IAEA, INDC(NDS)-0833, 2021). A site's number counts its element's sites in the structure's order.", "Spin–orbit coupling is left out, which can move the gradients at and beside In. In our tests it moved some heavy elements' by next to nothing, and Bi's in Bi₂Se₃ by over half.", "The gradients are those of the magnetic state, whose order, uneven filling of the orbitals or slight distortion can give a site a gradient or an asymmetry that the structure's symmetry forbids. Where it makes a site's atoms differ, the largest is given. An NQR line leaves out the hyperfine field of that order, which would split it.", "The remaining notes are on the crystal's structure and ground state.", "r²SCAN can give a metal moments that are too large, or that the real one lacks, and can choose the wrong order."], "caution": "Some of these results are doubtful; see the notes after them.", "values": {"sites": {"La1": {"Vzz_1e21_V_per_m2": -5.33, "asymmetry": 0.6, "isotope": "139La", "quadrupole_coupling_size_MHz": 26.6, "highest_NQR_line_MHz": 5.48}, "La2": {"Vzz_1e21_V_per_m2": 2.15, "asymmetry": 0.0, "isotope": "139La", "quadrupole_coupling_size_MHz": 10.7, "highest_NQR_line_MHz": 2.3}, "In1": {"Vzz_1e21_V_per_m2": -7.41, "asymmetry": 0.17, "Vzz_axis": "along c", "isotope": "115In", "quadrupole_coupling_size_MHz": 138, "highest_NQR_line_MHz": 23.0}, "In2": {"Vzz_1e21_V_per_m2": 5.44, "asymmetry": 0.39, "Vzz_axis": "along a", "isotope": "115In", "quadrupole_coupling_size_MHz": 102, "highest_NQR_line_MHz": 16.7}, "Si": {"Vzz_1e21_V_per_m2": -1.92, "asymmetry": 0.04}}}, "structure": {"cell": {"a": 4.234, "b": 28.236, "c": 4.742}, "sites": [["La", "4c", 0, 0.0783, 0.25], ["La", "4c", 0, 0.7067, 0.25], ["In", "4c", 0, 0.3763, 0.25], ["In", "4c", 0, 0.4751, 0.25], ["Si", "4c", 0, 0.8192, 0.25]], "relaxed_in": "r²SCAN", "starting_structure": "a calculated one from the Open Quantum Materials Database"}, "ground_state": {"method": "r²SCAN", "program": "dft", "energy_above_hull_meV_per_atom": 50, "magnetic_order": "ferromagnetic", "kind_of_order_is_decided_in_this_method": false}, "notes_on_the_results": {"notes": ["By Löwdin's projections, In1's p orbital along the axis of Vzz holds 0.90 electrons, and the two across it 0.70 each on average; In2's p orbital along the axis of Vzz holds 0.77 electrons, and the two across it 0.75 each on average. These counts move charge from anions to cations, so they compare only between sites with like neighbours, and to about 0.03 electron. In our tests an imbalance of under 0.2 electron followed the gradient poorly.", "At La1, La2 and Si, a coarser mesh of k-points may change the gradient by up to a quarter, or by 0.04 × 10²¹ V/m² where it is small."]}, "run_times": {"this_property": ["r²SCAN single point with electric field gradients, 2 runs (10 atoms, spin-polarised): 72 s (630 k-points) and 2.4 min (1,440 k-points) on 16 vCPUs (AMD EPYC).", "r²SCAN single point (10 atoms, 432 k-points, spin-polarised): 55 s on 16 vCPUs (AMD EPYC).", "Together these used 72 vCPU-minutes."]}}